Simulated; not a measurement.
{"formula": "Ag2ZnSiS4", "space_group": "Pc", "property": "effective masses", "method": {"name": "r²SCAN without spin–orbit coupling or phonons, as the bare bands' conductivity masses, averaged over each edge's carriers at 300 K", "program": "The DFT code and BoltzTraP2 26.3.1", "known_error": "In our tests against HSE06 with spin–orbit coupling, r²SCAN's mean masses were 8% off for the electrons of 12 semiconductors and 13% off for the holes of nine, which were mostly too light."}, "notes": ["A carrier's mass is the harmonic mean over directions.", "The distance to the next band is the least at one k-point, among the states within 0.1 eV of the edge.", "Coordinates of k are in the reciprocal axes of the conventional cell.", "The remaining notes are on the crystal's structure and ground state.", "r²SCAN puts Cu's and Ag's filled d levels too high, so such a compound's gap is typically 0.6 to 1.1 eV too narrow, and can close."], "structure": {"cell": {"a": 6.427, "b": 6.551, "c": 10.162, "beta": 128.79}, "sites": [["Ag", "2a", 0, 0.1533, 0], ["Ag", "2a", 0.2337, 0.3202, 0.7472], ["Zn", "2a", 0.7421, 0.3143, 0.2419], ["Si", "2a", 0.4978, 0.1838, 0.4949], ["S", "2a", 0.1528, 0.1996, 0.4813], ["S", "2a", 0.4096, 0.3156, 0.2731], ["S", "2a", 0.6123, 0.1267, 0.0072], ["S", "2a", 0.8165, 0.3403, 0.7187]], "relaxed_in": "r²SCAN", "starting_structure": "a calculated one from the Materials Project"}, "values": {"electron_mass_mₑ": 0.24, "electron_masses_by_direction_mₑ": {"at 8° from a": 0.21, "at 8° from the normal to the ab plane": 0.24, "along b": 0.26}, "electron_density_of_states_mass_mₑ": 0.23, "effective_density_of_conduction_states_at_300_K_per_cm3": 2.8e+18, "conduction_bottom_at": "Γ", "distance_to_the_next_conduction_band_eV": 1.0, "hole_mass_mₑ": 1.2, "hole_masses_by_direction_mₑ": {"along b": 0.93, "at 2° from the normal to the ab plane": 1.1, "at 2° from a": 1.6}, "hole_density_of_states_mass_mₑ": 1.1, "effective_density_of_valence_states_at_300_K_per_cm3": 2.8e+19, "valence_top_at": "zone-boundary point k = (0, 0.5, 0)", "distance_to_the_next_valence_band_eV": 0.19}, "ground_state": {"method": "r²SCAN", "program": "dft", "energy_above_hull_meV_per_atom": 0, "magnetic_order": "none"}, "run_times": {"this_property": ["r²SCAN single point with band energies, 6 runs (16 atoms, 36 k-points): from 21 s (bands at 53 k-points) to 90 s (bands at 320 k-points) on 16 vCPUs (AMD EPYC), summing to 6.3 min.", "BoltzTraP2, band interpolation and Boltzmann transport (16 atoms, 6 bands, 719 irreducible k-points): 20 s on 4 vCPUs (AMD EPYC).", "Together these used 1.7 vCPU-hours."]}}